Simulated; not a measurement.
{"formula": "AgHfO(PO4)", "space_group": "C2/c", "property": "electric field gradients and quadrupole couplings", "method": {"name": "r²SCAN", "program": "dft", "known_error": "In our tests on 74 crystals, 83 quadrupole couplings of various elements lay typically 10% from the measured ones, and within 25% four times in five, though small ones can be far off."}, "notes": ["The gradients are for atoms at rest. Vzz is the tensor's principal value of largest size. A coupling is the size of eQVzz/h, for the isotope's tabulated quadrupole moment Q (Stone, IAEA, INDC(NDS)-0833, 2021). A site's number counts its element's sites in the structure's order.", "Spin–orbit coupling is left out, which can move the gradients at and beside Hf. In our tests it moved some heavy elements' by next to nothing, and Bi's in Bi₂Se₃ by over half.", "The remaining notes are on the crystal's structure and ground state.", "r²SCAN puts Cu's and Ag's filled d levels too high, so such a compound's gap is typically 0.8 to 1.5 eV too narrow, and can close."], "caution": "Some of these results are doubtful; see the notes after them.", "structure": {"cell": {"a": 7.111, "b": 8.708, "c": 7.606, "beta": 117.04}, "sites": [["Ag", "4e", 0, 0.3264, 0.25], ["Hf", "4a", 0, 0, 0], ["P", "4e", 0, 0.6758, 0.25], ["O", "4e", 0, 0.0743, 0.25], ["O", "8f", 0.0737, 0.2227, 0.6275], ["O", "8f", 0.1805, 0.431, 0.887]], "relaxed_in": "r²SCAN", "starting_structure": "a calculated one from the Alexandria database"}, "values": {"sites": {"Ag": {"Vzz_1e21_V_per_m2": -12.4, "asymmetry": 0.51}, "Hf": {"Vzz_1e21_V_per_m2": -42.8, "asymmetry": 0.52, "isotope": "177Hf", "quadrupole_coupling_size_MHz": 3487, "highest_NQR_line_MHz": 726}, "P": {"Vzz_1e21_V_per_m2": -0.56, "asymmetry": 0.86}, "O1": {"Vzz_1e21_V_per_m2": 3.66, "asymmetry": 0.23, "Vzz_axis": "along b (towards a neighbouring Ag)", "isotope": "17O", "quadrupole_coupling_size_MHz": 2.27, "highest_NQR_line_MHz": 0.673}, "O2": {"Vzz_1e21_V_per_m2": 9.5, "asymmetry": 0.1, "Vzz_axis": "towards a neighbouring P", "isotope": "17O", "quadrupole_coupling_size_MHz": 5.88, "highest_NQR_line_MHz": 1.76}, "O3": {"Vzz_1e21_V_per_m2": 9.44, "asymmetry": 0.32, "Vzz_axis": "towards a neighbouring P", "isotope": "17O", "quadrupole_coupling_size_MHz": 5.85, "highest_NQR_line_MHz": 1.72}}}, "ground_state": {"method": "r²SCAN", "program": "dft", "energy_above_hull_meV_per_atom": 41, "magnetic_order": "none"}, "notes_on_the_results": {"notes": ["By Löwdin's projections, O1's p orbital along the axis of Vzz holds 1.64 electrons, and the two across it 1.70 each on average; O2's p orbital along the axis of Vzz holds 1.55 electrons, and the two across it 1.78 each on average; O3's p orbital along the axis of Vzz holds 1.55 electrons, and the two across it 1.78 each on average. These counts move charge from anions to cations, so they compare only between sites with like neighbours, and to about 0.03 electron. In our tests such counts followed large changes of a gradient, but not always those of about 10%.", "Where the asymmetry is near 1, Vzz's sign and axis say little."]}, "run_times": {"this_property": ["r²SCAN single point with electric field gradients (16 atoms, 175 k-points): 8 s on 16 vCPUs (AMD EPYC).", "r²SCAN single point (16 atoms, 175 k-points): 12 s on 16 vCPUs (AMD EPYC).", "Together these used 5.3 vCPU-minutes."]}}